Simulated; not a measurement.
{"formula": "Zr2CuGeSi3", "space_group": "Cmcm", "property": "electric field gradients and quadrupole couplings", "method": {"name": "r²SCAN", "program": "dft", "known_error": "In our tests on 74 crystals, 83 quadrupole couplings of various elements lay typically 10% from the measured ones, and within 25% four times in five, though small ones can be far off."}, "notes": ["The gradients are for atoms at rest. Vzz is the tensor's principal value of largest size. A coupling is the size of eQVzz/h, for the isotope's tabulated quadrupole moment Q (Stone, IAEA, INDC(NDS)-0833, 2021). A site's number counts its element's sites in the structure's order."], "caution": "Some of these results are doubtful; see the notes after them.", "values": {"sites": {"Zr1": {"Vzz_1e21_V_per_m2": 1.01, "asymmetry": 0.95, "isotope": "91Zr", "quadrupole_coupling_size_MHz": 4.31, "highest_NQR_line_MHz": 1.15}, "Zr2": {"Vzz_1e21_V_per_m2": 0.47, "asymmetry": 0.81, "isotope": "91Zr", "quadrupole_coupling_size_MHz": 2.01, "highest_NQR_line_MHz": 0.549}, "Cu": {"Vzz_1e21_V_per_m2": 0.95, "asymmetry": 0.11, "Vzz_axis": "along b", "isotope": "63Cu", "quadrupole_coupling_size_MHz": 5.07, "highest_NQR_line_MHz": 2.54}, "Ge": {"Vzz_1e21_V_per_m2": -11.5, "asymmetry": 0.15, "isotope": "73Ge", "quadrupole_coupling_size_MHz": 54.7, "highest_NQR_line_MHz": 9.1}, "Si1": {"Vzz_1e21_V_per_m2": 3.16, "asymmetry": 0.03}, "Si2": {"Vzz_1e21_V_per_m2": 3.4, "asymmetry": 0.61}, "Si3": {"Vzz_1e21_V_per_m2": -5.05, "asymmetry": 0.16}}}, "structure": {"cell": {"a": 3.72, "b": 33.154, "c": 3.701}, "sites": [["Zr", "4c", 0, 0.0467, 0.25], ["Zr", "4c", 0, 0.3223, 0.25], ["Cu", "4c", 0, 0.75, 0.25], ["Ge", "4c", 0, 0.6127, 0.25], ["Si", "4c", 0, 0.205, 0.25], ["Si", "4c", 0, 0.4768, 0.25], ["Si", "4c", 0, 0.887, 0.25]], "relaxed_in": "r²SCAN", "starting_structure": "a calculated one, made by putting other elements into a structure from the Materials Project or the Crystallography Open Database and relaxing it with the learned potential PET-OMat"}, "ground_state": {"method": "r²SCAN", "program": "dft", "energy_above_hull_meV_per_atom": 14, "magnetic_order": "none"}, "notes_on_the_results": {"notes": ["At Cu, a coarser mesh of k-points changes the gradient by 11%.", "By Löwdin's projections, Cu's d orbitals hold 9.68 electrons, and dxy + dx²−y² − (dxz + dyz)/2 − dz² is +0.03, with z along the axis of Vzz. These counts move charge from anions to cations, so they compare only between sites with like neighbours, and to about 0.03 electron. A positive imbalance makes Vzz more positive, but uneven p orbitals, which aren't counted, often outweigh it.", "At Zr1, Zr2, Ge, Si1, Si2 and Si3, a coarser mesh of k-points may change the gradient by up to a quarter, or by 0.04 × 10²¹ V/m² where it is small.", "Where the asymmetry is near 1, Vzz's sign and axis say little."]}, "run_times": {"this_property": ["r²SCAN single point with electric field gradients, 2 runs (14 atoms): 13 s (400 k-points) and 19 s (792 k-points) on 16 vCPUs (AMD EPYC).", "r²SCAN single point (14 atoms, 400 k-points): 11 s on 16 vCPUs (AMD EPYC).", "Together these used 11 vCPU-minutes."]}}